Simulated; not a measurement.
{"title": "Bi in place of Ge, by its depth in Cl-covered Ge(001)-2×1", "sort": "surface segregation", "process": "epitaxy on Ge from the vapour, or its doping, pretreatment or contamination", "equation": "Bi (deep) + Ge (shallow) → Bi (shallow) + Ge (deep)", "surface": "Cl-covered Ge(001)-2×1: rows of dimers, four to a cell. Each dangling bond bears Cl.", "series": [{"series": "surface segregation, as the dopant changes (crystal: Ge; face: (001)-2×1; cover: Cl; in a cell of four dimers)", "what_changes": "the dopant", "here": "Bi"}, {"series": "surface segregation, as the crystal changes (dopant: Bi; face: (001)-2×1; cover: Cl)", "what_changes": "the crystal", "here": "Ge, in a cell of four dimers"}, {"series": "surface segregation, as the cover changes (dopant: Bi; crystal: Ge; face: (001)-2×1; in a cell of four dimers)", "what_changes": "the cover", "here": "Cl"}, {"series": "surface segregation, as the face changes (dopant: Bi; crystal: Ge; cover: Cl)", "what_changes": "the face", "here": "(001)-2×1, in a cell of four dimers"}], "method": {"slab": "The slab has 14 atomic layers, and was built at the bulk's r²SCAN+rVV10 lattice constants. Its lowest two layers are held, as is the underside's ending of H. The top's reconstruction and cover were chosen, and weren't tested against others. The dopant was relaxed from the lattice's sites. No other form, such as an interstitial, was searched for. For this record DFT relaxed all but the 32 held atoms of the slab's 136 (BiGe₁₁₁H₁₆Cl₈), in a periodic cell of 11.31 by 11.31 Å at 90° (1.28 nm²) that is 35 Å high.", "dft": "Plane-wave PAW DFT in our DFT code, with a cutoff of 510 eV (around which the plane waves fade out), a 2×2 mesh of k-points shifted from Γ by 0.5 and 0.5 of a step, Gaussian smearing of 0.02 eV and a dipole correction. Each gas is one molecule in a box, at the same cutoff. Structures were converged on r²SCAN+rVV10's own forces, to 0.03 eV/Å unless a doubt says otherwise, by our optimiser, in which a learned potential only chooses the next point. Each energy is then a single point with a search for lower electronic states, magnetic ones included. The values in HSE06-D3(BJ), rev-vdW-DF2 and RPBE are such single points on r²SCAN+rVV10's structures, and not those methods' own minima or saddles. RPBE has no dispersion term, so can put a state that dispersion binds, as it does a large adsorbed molecule, far too high.", "search": "Each slab was relaxed by DFT from the built lattice, with no search for rebuilt forms, so a lower form may exist."}, "known_errors": ["This sort of step missed our check against measurements. Against 6 measured segregation enthalpies on Si(001) and Ge(001), r²SCAN+rVV10 was off by 0.29 eV on average (53% of their mean size), and too low in 4. On the same structures the error was 0.30 eV (53%) in HSE06-D3(BJ), 0.26 eV (47%) in rev-vdW-DF2, 0.28 eV (51%) in RPBE. Of 9 differences over 0.3 eV between those cases, r²SCAN+rVV10 had the right sign in 8, and was off by 0.39 eV (72%) on average. The references are all one laboratory's, from growth that may not have reached equilibrium, and no compound was checked.", "On our structures, mostly of non-metals, VASP's single points repeated 133 of r²SCAN+rVV10's barriers to 0.008 eV on average (1% of their mean size), and 159 reaction energies to 0.012 eV (1%). A finer k-mesh moved such values by under 0.01 eV on average (under 1%), and by 0.17 eV at most.", "Segregation energies can depend more on the k-mesh than that average, where the dopant gives a carrier. A dopant can also give its carrier to the surface's own states, and its energy then needn't have levelled off by the deep reference's layer.", "Energies are electronic ones, extrapolated to no smearing, with no zero-point, thermal or entropy terms and no spin–orbit coupling. They hold for this slab and coverage, and the slab's size wasn't varied for this case."], "doubts": ["Some of these results are doubtful; see the notes after them."], "values": [{"quantity": "segregation energy to the top atomic layer, with further reactions", "definition": "The neutral slab's energy with the Bi atom there, less that with it in the ninth atomic layer, so it's negative where the shallower site is favoured. There is one Bi atom to 128 Å² of the face, so neither state is the dilute bulk's. In a covered site the Bi atom starts bonded to that site's Cl. It isn't that of the equation as written, since other bonds have changed too (in the state “Bi in the top atomic layer”, Bi6–Cl135 parted).", "eV": {"r²SCAN+rVV10": -0.85, "HSE06-D3(BJ)": -0.59, "rev-vdW-DF2": -0.91, "RPBE": -0.61}, "agreement": "The slab's 3 methods with dispersion agree on the sign, and span 0.32 eV, or 38% of r²SCAN+rVV10's value. RPBE, without dispersion, has the same sign as r²SCAN+rVV10."}, {"quantity": "segregation energy to the second atomic layer", "definition": "The neutral slab's energy with the Bi atom there, less that with it in the ninth atomic layer, so it's negative where the shallower site is favoured. There is one Bi atom to 128 Å² of the face, so neither state is the dilute bulk's. In a covered site the Bi atom starts bonded to that site's Cl.", "eV": {"r²SCAN+rVV10": -0.38, "HSE06-D3(BJ)": -0.31, "rev-vdW-DF2": -0.34, "RPBE": -0.29}, "agreement": "The slab's 3 methods with dispersion agree on the sign, and span 0.07 eV, or 18% of r²SCAN+rVV10's value. RPBE, without dispersion, has the same sign as r²SCAN+rVV10."}, {"quantity": "segregation energy to the third atomic layer (between the dimer rows)", "definition": "As for the value before, at this site.", "eV": {"r²SCAN+rVV10": -0.26, "HSE06-D3(BJ)": -0.25, "rev-vdW-DF2": -0.17, "RPBE": -0.17}, "agreement": "The slab's 3 methods with dispersion agree on the sign, and span 0.09 eV, or 35% of r²SCAN+rVV10's value. RPBE, without dispersion, has the same sign as r²SCAN+rVV10."}, {"quantity": "segregation energy to the third atomic layer (under a dimer row)", "definition": "As for the value before, at this site.", "eV": {"r²SCAN+rVV10": -0.12, "HSE06-D3(BJ)": -0.07, "rev-vdW-DF2": -0.23, "RPBE": -0.22}, "agreement": "The slab's 3 methods with dispersion agree on the sign, and span 0.16 eV, or 133% of r²SCAN+rVV10's value. RPBE, without dispersion, has the same sign as r²SCAN+rVV10."}, {"quantity": "segregation energy to the fourth atomic layer (between the dimer rows)", "definition": "As for the value before, at this site.", "eV": {"r²SCAN+rVV10": -0.2, "HSE06-D3(BJ)": -0.19, "rev-vdW-DF2": -0.19, "RPBE": -0.19}, "agreement": "The slab's 3 methods with dispersion agree on the sign, and span 0.01 eV, or 5% of r²SCAN+rVV10's value. RPBE, without dispersion, has the same sign as r²SCAN+rVV10."}, {"quantity": "segregation energy to the fourth atomic layer (under a dimer row)", "definition": "As for the value before, at this site.", "eV": {"r²SCAN+rVV10": 0.01, "HSE06-D3(BJ)": 0.04, "rev-vdW-DF2": -0.08, "RPBE": -0.09}, "agreement": "The slab's 3 methods with dispersion disagree on the sign, and span 0.12 eV."}, {"quantity": "segregation energy to the sixth atomic layer", "definition": "As for the value before, at this site.", "eV": {"r²SCAN+rVV10": -0.05, "HSE06-D3(BJ)": -0.04, "rev-vdW-DF2": -0.11, "RPBE": -0.12}, "agreement": "The slab's 3 methods with dispersion agree on the sign, and span 0.07 eV. RPBE, without dispersion, has the same sign as r²SCAN+rVV10."}, {"quantity": "segregation energy to the top atomic layer, with that site's Cl gone to the gas as ½ Cl₂", "definition": "The energy of the slab with a bare Bi atom in its top layer and of half a Cl₂ molecule, less that of the wholly covered slab with the Bi atom in the ninth atomic layer.", "eV": {"r²SCAN+rVV10": -0.38, "HSE06-D3(BJ)": -0.43, "rev-vdW-DF2": -0.29, "RPBE": -0.58}, "agreement": "The slab's 3 methods with dispersion agree on the sign, and span 0.14 eV, or 37% of r²SCAN+rVV10's value. RPBE, without dispersion, has the same sign as r²SCAN+rVV10."}], "notes": ["HSE06-D3(BJ)'s values are less sure, since the program warned of the state “Bi in the fourth atomic layer (between the dimer rows)” (gap may close).", "In HSE06-D3(BJ) the total moment of 7 of the states doesn't fit the number of electrons, since levels are partly filled over the k-points. A state with a gap may lie lower in that method."], "states": {"about": "All of these are r²SCAN+rVV10's, unless a key names another method. An atom's number is its place in the cell, and a bonded neighbour is any atom within about 1.3 times the sum of the covalent radii, which at a saddle can be a mere contact. Bader's charges are left out where their basins were doubtful, and on a slab with covalent bonds between like atoms, where their signs can mislead. Löwdin's are on another scale, and are too positive by the electrons that their orbitals miss, as their mean shows. Atoms' moments are Hirshfeld's. A slab's gap and edges are those of the whole thin slab at its k-points, surface states and underside included, so they aren't the material's own. Those points omit Γ, so they can overstate even the slab's gap, and serve only to compare states. Where a molecule has no bound empty level, its LUMO is a state of its box. The dipole is the whole cell's, and is positive where its positive end is on top.", "each": [{"state": "Bi in the top atomic layer", "formula": "BiGe₁₁₁H₁₆Cl₈", "forms_relaxed_by_dft": 1, "bonded_neighbours_Å": {"Bi6": "Ge13 2.73, Ge12 2.76, Ge8 2.82"}, "loewdin_charges_e": {"Bi6": 0.42, "mean of all atoms": 0.03}, "gap_eV": {"r²SCAN+rVV10": 0.0, "HSE06-D3(BJ)": 0.0}, "dipole_e_Å": -1.19, "positions_Å": "Bi6 6.03 6.05 25.86; Ge8 7.99 7.98 25.26; Ge12 7.10 4.36 23.95; Ge13 4.37 7.15 23.99"}, {"state": "Bi in the second atomic layer", "formula": "BiGe₁₁₁H₁₆Cl₈", "forms_relaxed_by_dft": 1, "bonded_neighbours_Å": {"Bi12": "Ge4 2.73, Ge6 2.73, Ge20 2.78, Ge22 2.82"}, "loewdin_charges_e": {"Bi12": 0.31, "mean of all atoms": 0.03}, "gap_eV": {"r²SCAN+rVV10": 0.0, "HSE06-D3(BJ)": 0.0}, "dipole_e_Å": -0.94, "positions_Å": "Ge4 9.37 3.35 25.48; Ge6 6.18 6.54 25.48; Bi12 6.95 4.12 24.47; Ge20 5.57 2.75 22.49; Ge22 8.43 5.60 22.58"}, {"state": "Bi in the third atomic layer (between the dimer rows)", "formula": "BiGe₁₁₁H₁₆Cl₈", "forms_relaxed_by_dft": 1, "bonded_neighbours_Å": {"Bi20": "Ge9 2.72, Ge12 2.72, Ge26 2.73, Ge27 2.73"}, "loewdin_charges_e": {"Bi20": 0.34, "mean of all atoms": 0.03}, "gap_eV": {"r²SCAN+rVV10": 0.0, "HSE06-D3(BJ)": 0.0}, "dipole_e_Å": -0.93, "positions_Å": "Ge9 4.02 1.19 24.19; Ge12 7.30 4.47 24.19; Bi20 5.66 2.83 22.77; Ge26 7.18 1.31 21.09; Ge27 4.13 4.35 21.09"}, {"state": "Bi in the third atomic layer (under a dimer row)", "formula": "BiGe₁₁₁H₁₆Cl₈", "forms_relaxed_by_dft": 1, "bonded_neighbours_Å": {"Bi22": "Ge30 2.69, Ge28 2.69, Ge12 2.74, Ge14 2.74"}, "loewdin_charges_e": {"Bi22": 0.31, "mean of all atoms": 0.03}, "gap_eV": {"r²SCAN+rVV10": 0.0, "HSE06-D3(BJ)": 0.0}, "dipole_e_Å": -0.95, "positions_Å": "Ge12 7.00 4.17 24.27; Ge14 9.97 7.14 24.27; Bi22 8.49 5.66 22.52; Ge28 10.03 4.11 20.96; Ge30 6.94 7.20 20.96"}, {"state": "Bi in the fourth atomic layer (between the dimer rows)", "formula": "BiGe₁₁₁H₁₆Cl₈", "forms_relaxed_by_dft": 1, "bonded_neighbours_Å": {"Bi27": "Ge21 2.72, Ge20 2.72, Ge38 2.72, Ge35 2.72"}, "loewdin_charges_e": {"Bi27": 0.32, "mean of all atoms": 0.03}, "moments_muB": {"cell": 0.97}, "gap_eV": {"r²SCAN+rVV10": 0.06, "HSE06-D3(BJ)": 0.13}, "band_edges_from_the_vacuum_eV": {"HSE06-D3(BJ)": {"highest_filled": -5.22, "lowest_empty": -5.09}}, "dipole_e_Å": -0.96, "positions_Å": "Ge20 5.79 2.69 22.87; Ge21 2.70 5.79 22.87; Bi27 4.24 4.24 21.26; Ge35 2.73 2.73 19.59; Ge38 5.76 5.76 19.59"}, {"state": "Bi in the fourth atomic layer (under a dimer row)", "formula": "BiGe₁₁₁H₁₆Cl₈", "forms_relaxed_by_dft": 1, "bonded_neighbours_Å": {"Bi30": "Ge22 2.68, Ge24 2.68, Ge40 2.69, Ge38 2.69"}, "loewdin_charges_e": {"Bi30": 0.34, "mean of all atoms": 0.03}, "gap_eV": {"r²SCAN+rVV10": 0.0, "HSE06-D3(BJ)": 0.0}, "dipole_e_Å": -0.99, "positions_Å": "Ge22 8.62 5.52 22.62; Ge24 5.52 8.62 22.62; Bi30 7.07 7.07 21.08; Ge38 5.48 5.48 19.61; Ge40 8.66 8.66 19.61"}, {"state": "Bi in the sixth atomic layer", "formula": "BiGe₁₁₁H₁₆Cl₈", "forms_relaxed_by_dft": 1, "bonded_neighbours_Å": {"Bi44": "Ge52 2.69, Ge38 2.69, Ge36 2.69, Ge54 2.70"}, "loewdin_charges_e": {"Bi44": 0.34, "mean of all atoms": 0.03}, "gap_eV": {"r²SCAN+rVV10": 0.0, "HSE06-D3(BJ)": 0.0}, "dipole_e_Å": -1.06, "positions_Å": "Ge36 8.57 2.63 19.92; Ge38 5.46 5.74 19.92; Bi44 7.04 4.21 18.36; Ge52 5.51 2.68 16.76; Ge54 8.60 5.77 16.81"}, {"state": "Bi in the ninth atomic layer", "formula": "BiGe₁₁₁H₁₆Cl₈", "forms_relaxed_by_dft": 1, "bonded_neighbours_Å": {"Bi70": "Ge59 2.69, Ge76 2.69, Ge77 2.69, Ge62 2.70"}, "loewdin_charges_e": {"Bi70": 0.33, "mean of all atoms": 0.03}, "gap_eV": {"r²SCAN+rVV10": 0.0, "HSE06-D3(BJ)": 0.0}, "dipole_e_Å": -1.15, "positions_Å": "Ge59 4.10 4.11 15.64; Ge62 7.22 7.22 15.70; Bi70 5.67 5.67 14.12; Ge76 7.20 4.12 12.54; Ge77 4.12 7.21 12.54"}, {"state": "Bi in the top atomic layer, without that site's Cl", "formula": "BiGe₁₁₁H₁₆Cl₇", "forms_relaxed_by_dft": 1, "bonded_neighbours_Å": {"Bi6": "Ge13 2.75, Ge12 2.75, Ge8 2.82"}, "loewdin_charges_e": {"Bi6": 0.34, "mean of all atoms": 0.03}, "gap_eV": {"r²SCAN+rVV10": 1.0, "HSE06-D3(BJ)": 1.36}, "band_edges_from_the_vacuum_eV": {"r²SCAN+rVV10": {"highest_filled": -5.96, "lowest_empty": -4.96}, "HSE06-D3(BJ)": {"highest_filled": -6.17, "lowest_empty": -4.81}}, "dipole_e_Å": -0.88, "positions_Å": "Bi6 6.03 6.03 25.84; Ge8 7.98 7.97 25.26; Ge12 7.11 4.35 23.96; Ge13 4.35 7.11 23.96"}, {"state": "Cl₂ in the gas", "formula": "Cl₂", "bonded_neighbours_Å": {"Cl1": "Cl2 1.99"}, "loewdin_charges_e": {"Cl1": 0.05, "mean of all atoms": 0.05}, "homo_lumo_gap_eV": {"r²SCAN+rVV10": 3.47, "HSE06-D3(BJ)": 4.75}}]}, "notes_on_the_results": {"doubts": ["As DFT relaxed the state “Bi in the top atomic layer”, Ge11–Cl135 formed.", "The slab is bonded otherwise in the state “Bi in the top atomic layer” than in “Bi in the ninth atomic layer” (Ge11–Cl135 formed), so the energy between them includes that rebuilding.", "In the state “Bi in the top atomic layer”, Bi6–Cl135 has opened to 3.33 Å, so the dopant doesn't have all of that site's bonds."]}, "run_times": ["r²SCAN+rVV10 relaxation in our DFT code, with the learned potential PET-MAD choosing the steps, 8 runs (136 atoms): 318 to 1,350 s each on 32 vCPUs (AMD EPYC, Intel Xeon).", "r²SCAN+rVV10 single point in our DFT code, with a search for lower electronic states, 8 runs (136 atoms): 223 to 496 s each on 32 vCPUs (AMD EPYC, Intel Xeon).", "r²SCAN+rVV10 relaxation in our DFT code, with the learned potential PET-MAD choosing the steps (135 atoms): 737 s on 16 vCPUs (Intel Xeon).", "r²SCAN+rVV10 single point in our DFT code, with a search for lower electronic states (135 atoms): 579 s on 16 vCPUs (AMD EPYC).", "r²SCAN+rVV10 relaxation of a molecule in our DFT code, with the learned potential PET-MAD choosing the steps (2 atoms): 25 s on 8 vCPUs (AMD EPYC).", "r²SCAN+rVV10 single point of a molecule in our DFT code, with a search for lower electronic states (2 atoms): 19 s on 8 vCPUs (AMD EPYC).", "rev-vdW-DF2 single point in our DFT code, with a search for lower electronic states, 8 runs (136 atoms): 156 to 523 s each on 32 vCPUs (AMD EPYC, Intel Xeon).", "RPBE single point in our DFT code, with a search for lower electronic states, 8 runs (136 atoms): 141 to 345 s each on 32 vCPUs (AMD EPYC, Intel Xeon).", "HSE06-D3(BJ) single point in our DFT code, with a search for lower electronic states, 8 runs (136 atoms): 734 to 1,529 s each on 60 vCPUs (AMD EPYC, Intel Xeon).", "rev-vdW-DF2 single point in our DFT code, with a search for lower electronic states (135 atoms): 739 s on 16 vCPUs (AMD EPYC 9755).", "RPBE single point in our DFT code, with a search for lower electronic states (135 atoms): 352 s on 16 vCPUs (AMD EPYC).", "HSE06-D3(BJ) single point in our DFT code, with a search for lower electronic states (135 atoms): 952 s on 32 vCPUs (AMD EPYC).", "rev-vdW-DF2 single point of a molecule in our DFT code, with a search for lower electronic states (2 atoms): 15 s on 8 vCPUs (Intel Xeon).", "RPBE single point of a molecule in our DFT code, with a search for lower electronic states (2 atoms): 8 s on 8 vCPUs (Intel Xeon).", "HSE06-D3(BJ) single point of a molecule in our DFT code, with a search for lower electronic states (2 atoms): 13 s on 8 vCPUs (Intel Xeon).", "ωB97M-V single point of a molecule in our DFT code, with a search for lower electronic states (2 atoms): 32 s on 8 vCPUs (Intel Xeon)."]}